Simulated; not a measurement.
{"material": "amorphous As₂₇Ge₇Se₅₆.₁Te₉.₉", "family": "chalcogenide glasses", "design": {"Ge": 7, "As": 27, "Sb": 0, "Si": 0, "Ga": 0, "chalcogens": {"Se": 85, "Te": 15}}, "nominal_atomic_percent": {"As": 27, "Ge": 7, "Se": 56.1, "Te": 9.9}, "method": "A learned potential (a NEP fitted to r²SCAN-D3) cooled 16 melts of about 400 atoms from 1400 K at 0.5 K/ps in LAMMPS. The melts were cooled under 0.1 GPa, which was then released. The densities and neighbours are the potential's, at 300 K, over the 16 that stayed amorphous. The mean coordination counts an atom's neighbours, which lie within 1.18 times the sum of the covalent radii. The neighbours are counted in the same way. The rest are means over small cells, which the potential quenched faster. r²SCAN-D3 in the DFT code relaxed the atoms without spin, in a cell whose volume the potential had set, and HSE06 was run on the result. A gap lies between a cell's highest filled and lowest empty levels at Γ. The gap without tail states leaves about four orbitals per hundred atoms out of each band. The formation energy is from the elements' crystals, with no correction. The quench is many orders of magnitude faster than any real melt's, and the glass has no hydrogen or pores, so a deposited film may be denser or lighter. This composition may crystallise or unmix when it is really melted. In tests r²SCAN-D3 lowered the potential's resting cells by 20 to 75 meV/atom, so the potential's structures are approximate.", "check_against_measurements": {"summary": "This method's density was compared with 44 bulk chalcogenide glasses. It was 5% low on average and 12% low at worst, and a change between any two was off by 4.4% (root mean square). Between like glasses of one series it did no better than keeping the volume of an atom constant. The error follows the composition, for a reason that is unchecked. Ge–As–Se glasses with at most 25% Ge and at least 60% Se were 6 to 10% too light and GeS₂ 12%, while selenides with 33 to 40% Ge were within 2%, glasses with Ga within about 3%, and tellurides 0 to 5% too light. The number density is the same quantity over the known mean mass, so it has the same errors. No deposited film was compared, and nor was any gap, formation energy or coordination number.", "properties": {"density": {"bar": "met", "least_change_taken_as_resolved": "13%"}, "number density": {"bar": "met", "least_change_taken_as_resolved": "13%"}}}, "density_g_per_cm3": {"mean": 4.348, "standard_error": 0.009}, "atoms_per_nm3": {"mean": 31.836, "standard_error": 0.064}, "mean_coordination": {"mean": 2.423, "standard_error": 0.002}, "formation_energy_ev_per_atom": {"mean": -0.039, "standard_error": 0.004}, "r2scan_gap_ev": {"mean": 0.95, "standard_error": 0.11}, "r2scan_gap_without_tail_states_ev": {"mean": 1.54, "standard_error": 0.049}, "hse06_gap_ev": {"mean": 1.407, "standard_error": 0.125}, "hse06_gap_without_tail_states_ev": {"mean": 2.039, "standard_error": 0.058}, "each_glass_density_g_per_cm3": [4.337, 4.348, 4.283, 4.416, 4.355, 4.355, 4.394, 4.299, 4.346, 4.364, 4.394, 4.317, 4.329, 4.328, 4.351, 4.355], "neighbours": {"As": {"As": {"number": 0.146, "distance_angstrom": 2.533}, "Ge": {"number": 0.012, "distance_angstrom": 2.476}, "Se": {"number": 2.626, "distance_angstrom": 2.436}, "Te": {"number": 0.23, "distance_angstrom": 2.688}}, "Ge": {"As": {"number": 0.045, "distance_angstrom": 2.476}, "Se": {"number": 3.826, "distance_angstrom": 2.384}, "Te": {"number": 0.129, "distance_angstrom": 2.606}}, "Se": {"As": {"number": 1.263, "distance_angstrom": 2.436}, "Ge": {"number": 0.477, "distance_angstrom": 2.384}, "Se": {"number": 0.106, "distance_angstrom": 2.361}, "Te": {"number": 0.158, "distance_angstrom": 2.572}}, "Te": {"As": {"number": 0.626, "distance_angstrom": 2.688}, "Ge": {"number": 0.091, "distance_angstrom": 2.606}, "Se": {"number": 0.896, "distance_angstrom": 2.572}, "Te": {"number": 0.457, "distance_angstrom": 2.796}}}, "small_cells": {"asked": 6, "relaxed": 6, "with_hse06": 6, "whose_relaxation_ended_early": 0, "with_crystalline_order": 0}, "run_times": ["a learned potential's quench at 0.5 K/ps in LAMMPS, 4 melts to a run, 4 runs (399 to 401 atoms): 4,394 to 4,482 s each on 4 vCPUs (Intel Xeon).", "a learned potential's quench of 6 small cells in LAMMPS (82 atoms): 174 s on 4 vCPUs (Intel Xeon).", "r²SCAN-D3 relaxation, 6 runs (80 to 82 atoms): 172 to 511 s each on 16 vCPUs (AMD EPYC, Intel Xeon).", "r²SCAN-D3 single point, 6 runs (80 to 82 atoms): 11 to 19 s each on 16 vCPUs (AMD EPYC, Intel Xeon).", "HSE06 single point, 6 runs (80 to 82 atoms): 28 to 48 s each on 16 vCPUs (AMD EPYC, Intel Xeon)."]}